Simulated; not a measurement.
{"formula": "Li3AgSe2", "space_group": "Ibam", "property": "spin–orbit splittings at the band edges", "method": {"name": "r²SCAN with spin–orbit coupling", "program": "dft", "known_error": "In our tests on 11 semiconductors with no atom heavier than tellurium, r²SCAN's split-off energies were typically 5% under the measured ones (in Carrier and Wei, arXiv:cond-mat/0403409), while its gaps are usually too narrow, and its spin splittings have had only one test against measurement (Sakano et al., arXiv:1205.3005)."}, "notes": ["The bands, and so the gap, were made self-consistent with spin–orbit coupling, with no atom moved.", "The crystal has an inversion, which with time reversal keeps every level twofold, so no band's spins are split.", "Coordinates of k are in the reciprocal axes of the conventional cell.", "The remaining notes are on the crystal's structure and ground state.", "r²SCAN puts Cu's and Ag's filled d levels too high, so such a compound's gap is typically 0.6 to 1.1 eV too narrow, and can close."], "structure": {"cell": {"a": 6.165, "b": 12.195, "c": 6.303}, "sites": [["Li", "4a", 0, 0, 0.25], ["Li", "8g", 0, 0.2679, 0.25], ["Ag", "4d", 0.5, 0, 0], ["Se", "8j", 0.2107, 0.1397, 0]], "relaxed_in": "r²SCAN", "starting_structure": "a calculated one, made by putting other elements into a structure from the Materials Project or the Crystallography Open Database and relaxing it with the learned potential PET-OMat"}, "values": {"r²SCAN_gap_without_the_coupling_eV": 2.7, "r²SCAN_gap_with_the_coupling_eV": 2.69, "valence_top_at": "zone-boundary point k = (0, 1, 0)", "conduction_bottom_at": "near k = (0, 0.13, 0)", "valence_spin_splitting_meV": 0, "valence_spin_splitting_coefficient_α_eV_Å": 0, "conduction_spin_splitting_meV": 0, "conduction_spin_splitting_coefficient_α_eV_Å": 0}, "ground_state": {"method": "r²SCAN", "program": "dft", "energy_above_hull_meV_per_atom": 18, "magnetic_order": "none"}, "notes_on_the_results": {"notes": ["Without the coupling, neither edge is a threefold level that lies clear of the other bands, so no split-off energy is given."]}, "run_times": {"this_property": ["r²SCAN+SOC single point with band energies (12 atoms, 36 k-points, with a search for the band edges over many further k-points): 16 s on 16 vCPUs (Intel Xeon)."]}}